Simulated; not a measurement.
{"formula": "Mg5ZnCl12", "space_group": "C2/m", "property": "orbital make-up of the electronic states", "method": {"name": "r²SCAN+rVV10, with Löwdin's projections of the states", "program": "our DFT code", "known_error": "In our tests on 61 crystals, our DFT code and VASP agreed within 0.05 eV on a centre and 1 point on a share nine times in ten, but another choice of orbitals often changes a share by 10 to 60% of itself, and typically moves a centre by 0.1 eV, or by 0.3 for an early metal's d and 0.7 for a metal's p."}, "notes": ["Our DFT code projects the states on free atoms' orbitals, made orthogonal by Löwdin's method, and our own script averages over energy, so counts and shares are approximate.", "A shell's centre is the mean energy of the middle 80% of its filled states, over all its element's atoms, and its marks are the means around their 10% and 90% points. Its count includes its share of the bonds, so a formally empty shell has one too.", "In our tests against measurement (in arXiv:1505.05245 and arXiv:2007.11150), r²SCAN put the d states of Zn and Cd 1.6 to 3.2 eV too high.", "Energies are from the valence-band top, and states are counted down to −17 eV. A shell may have gaps between its marks, so its centre is a mean and needn't be a level. Weight in a distant band can pull a mark far out, and the centre too.", "The shares of the highest filled and the lowest empty state are means over any states that are degenerate with them. Those within 0.3 eV can differ, since a flatter band nearby can outweigh that state.", "The remaining notes are on the crystal's structure and ground state.", "The gap of a halide in r²SCAN+rVV10 is typically 25 to 35% too narrow, by our tests."], "caution": "Some of these results are doubtful; see the notes after them.", "values": {"filled_shells": {"Zn 3d": {"electrons_per_atom": 10.0, "centre_eV": -4.72, "lower_mark_eV": -4.9, "upper_mark_eV": -3.7}, "Cl 3p": {"electrons_per_atom": 5.7, "centre_eV": -1.52, "lower_mark_eV": -3.1, "upper_mark_eV": -0.4}}, "shares_within_0.3_eV_of_the_valence_band_top_percent": {"Cl 3p": 94, "Zn 3d": 5, "the rest": 1}, "shares_within_0.3_eV_of_the_conduction_band_bottom_percent": {"Cl 3p": 25, "the rest": 75}, "shares_of_the_highest_filled_state_percent": {"Cl 3p": 100}, "shares_of_the_lowest_empty_state_percent": {"Cl 3p": 18, "the rest": 82}}, "structure": {"cell": {"a": 6.248, "b": 10.822, "c": 11.846, "beta": 100.13}, "sites": [["Mg", "2a", 0, 0, 0], ["Mg", "4g", 0, 0.3334, 0], ["Mg", "4h", 0, 0.1667, 0.5], ["Zn", "2d", 0, 0.5, 0.5], ["Cl", "4i", 0.2099, 0, 0.6169], ["Cl", "4i", 0.3725, 0, 0.1177], ["Cl", "8j", 0.2035, 0.3355, 0.6169], ["Cl", "8j", 0.1273, 0.1667, 0.8821]], "relaxed_in": "r²SCAN+rVV10", "starting_structure": "a calculated one from the Alexandria database"}, "ground_state": {"method": "r²SCAN+rVV10", "program": "our DFT code", "energy_above_hull_meV_per_atom": 4, "magnetic_order": "none"}, "notes_on_the_results": {"notes": ["The rest of the states lies in shells that aren't named, such as most elements' outer s, or in no orbital, as between the atoms. At the conduction-band bottom it is so large that the named shells are a poor description. Most metals' empty p shells aren't projected on, so their neighbours' counts and shares take in part of that weight."]}, "run_times": {"this_property": ["Our DFT code, r²SCAN+rVV10 single point with density of states (18 atoms, 75 k-points, 605-point k-mesh for the density of states): 80 s on 16 vCPUs (Intel Xeon)."]}}